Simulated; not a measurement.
{"material": "BaZr₀.₂₅Sn₀.₇₅O₃/BiScO₃ on PrScO₃(001)", "family": "junctions of perovskite oxides", "design": {"substrate": "PrScO3", "face": "001", "first": "BaZr0.25Sn0.75O3", "second": "BiScO3"}, "junction": "BaZr₀.₂₅Sn₀.₇₅O₃/BiScO₃ on PrScO₃(001)", "structure": "perovskite", "substrate": "PrScO₃", "face": "(001)", "method": {"program": "dft", "version": "0.2.0 for most permittivities and relaxations of superlattices", "settings": "PAW at 520 eV. Each layer is relaxed in r²SCAN as a strained bulk crystal. Its band edges are those of a dielectric-dependent hybrid, which is PBE0 with its share of exact exchange set once to the inverse of the layer's electronic permittivity in r²SCAN. r²SCAN adds the shifts from a finer k-mesh and from spin–orbit coupling. The potentials at the atoms of an r²SCAN superlattice line up the two layers, whose middles are held while the interfaces relax, and the barriers are the mean of its two interfaces'."}, "check_against_measurements": {"summary": "The barrier for holes was compared with five measured junctions (Schafranek et al., 2011; Treske et al., 2015; Baniecki et al., 2017; Kim et al., 2019; Hoffmann et al., 2026), which are too few for a verdict. Two of the five are photoemission values that their authors think 0.3 and 0.4 eV too small, and two more junctions were left out since laboratories disagree. Its mean error was 0.58 eV in a value, more than the measured values' mean size of 0.34 eV, and 0.43 eV in a change between two junctions, which beats predicting no change (0.73 eV) only through one of the five. Two barriers calculated as 1.1 eV were measured as 0.16 and 0.30 eV, and one calculated as −0.54 eV as 0.15 eV. HSE06, which hadn't been chosen beforehand, did better on the same five, with 0.37 eV in a value and 0.16 eV in a change. The barrier for electrons did worse than predicting no change, with a mean error of 1.2 eV on six junctions, whose values were derived from valence offsets and gaps, or from tunnelling fits that their authors call underestimates (Kim et al., 2017 and 2019; Cho et al., 2021). Alloys and the gaps are unchecked.", "properties": {"barrier for holes": {"bar": "missed, with too few cases, an error in a change of 0.43 eV, against a bar of 0.35 and 0.73 for predicting no change, and an error in a value of 0.58 eV, against a bar of 0.17", "least_change_taken_as_resolved": "0.75 eV"}}, "failed": {"barrier for electrons": "an error in a change of 0.83 eV, against a bar of 0.13 and 0.27 for predicting no change"}}, "warnings": "An alloy is one small ordered cell, the interfaces are undoped, and the atoms don't vibrate. Whether a layer could be grown, or would relax its strain, separate or take another structure, is untested. Each bulk layer keeps a centre of inversion, so a ferroelectric is calculated unpolarised. The superlattice's free planes can polarise. In five junctions with a titanate, barring their moves in the plane changed the r²SCAN line-up by up to 0.05 eV. Relaxed in the DFT code's r²SCAN, eleven alloys' lattice constants lay from 0.1% below to 0.8% above the interpolated ones, so an alloy's strains can be out by that much. Two B cations in equal amounts are in rock-salt order, whose gap may be far from a random alloy's. The layers share an AO plane at one interface and a BO₂ plane at the other, and the barriers are the mean of the two. Those planes leave no charge even where the cations' valences differ, so any electron gas is left out.", "definitions": "The barrier for electrons is the second layer's conduction edge less the first's, and that for holes is the first's valence edge less the second's. Of the four methods, the last is the result, and the only one that the check against measurements speaks of. The substrate only sets the lattice in the plane. Strain is positive under tension, against a lattice that in an alloy is interpolated linearly between calculated ones.", "barriers_from_the_first_layer_into_the_second_eV": {"r²SCAN": {"electrons": 0.474, "holes": -0.721}, "HSE06": {"electrons": 0.503, "holes": -1.092}, "dielectric-dependent hybrid": {"electrons": 0.304, "holes": -1.396}, "that hybrid with spin–orbit coupling": {"electrons": -0.224, "holes": -1.366}}, "calculated_alignment": "straddling (type I)", "layers": [{"material": "BaZr₀.₂₅Sn₀.₇₅O₃", "is_an_ordered_model_of_an_alloy": true, "strains_along_the_cell_vectors_in_the_plane_percent": [-2.73, -2.73], "principal_strains_in_the_plane_percent": [-2.73, -2.73], "strain_along_the_growth_percent": 1.94, "mean_bonds_A": {"Zr–O": 2.072, "Sn–O": 2.048}, "mean_B_O_B_angles_degrees": {"in the plane": 172.2, "across the plane": 180.0}, "electronic_permittivity_r2scan": 4.24, "share_of_exact_exchange": 0.236, "orbitals_of_the_edges_r2scan": {"valence": {"O 2p": 0.996}, "conduction": {"O 2s": 0.217, "O 2p": 0.176, "Zr 5s": 0.025, "Zr 4d": 0.009, "Sn 5s": 0.501, "Ba 5s": 0.01, "Ba 6s": 0.057}}, "gap_eV": {"r²SCAN": 3.484, "HSE06": 4.459, "dielectric-dependent hybrid": 5.064, "that hybrid with spin–orbit coupling": 5.07}, "structure_before_relaxing_A": {"symbols": ["O", "O", "O", "O", "O", "O", "O", "O", "O", "O", "O", "O", "Zr", "Sn", "Sn", "Sn", "Ba", "Ba", "Ba", "Ba"], "cell": [[5.708, 0.0, 0.0], [0.0, 5.708, 0.0], [0.0, 0.0, 8.437804]], "positions": [[1.2843, 1.5697, -0.210935], [4.1383, 1.2843, 0.210935], [1.5697, 4.4237, -0.210935], [4.4237, 4.1383, 0.210935], [0.285414, 0.0, 2.109451], [2.568586, 2.854, 2.109451], [1.2843, 1.5697, 4.429837], [4.1383, 1.2843, 4.007967], [1.5697, 4.4237, 4.429837], [4.4237, 4.1383, 4.007967], [-0.285414, 0.0, 6.328353], [3.139414, 2.854, 6.328353], [0.0, 0.0, 0.0], [2.854, 2.854, 0.0], [0.0, 0.0, 4.218902], [2.854, 2.854, 4.218902], [2.854, 0.0, 2.109451], [0.0, 2.854, 2.109451], [2.854, 0.0, 6.328353], [0.0, 2.854, 6.328353]]}, "structure_after_relaxing_A": {"symbols": ["O", "O", "O", "O", "O", "O", "O", "O", "O", "O", "O", "O", "Zr", "Sn", "Sn", "Sn", "Ba", "Ba", "Ba", "Ba"], "cell": [[5.708, 0.0, 0.0], [0.0, 5.708, 0.0], [-0.000258, 0.000347, 8.459848]], "positions": [[1.330429, 1.54694, 8.460269], [4.161433, 1.330715, -0.000612], [1.546309, 4.377632, 8.46046], [4.377313, 4.161407, -0.000421], [-0.000789, 0.000261, 2.13442], [2.854623, 2.853793, 2.129941], [1.514255, 1.340699, 4.229494], [4.367304, 1.514517, 4.230641], [1.340438, 4.19383, 4.229207], [4.193486, 4.367648, 4.230355], [5.708531, 8.6e-05, 6.325428], [2.853118, 2.854554, 6.329908], [-0.0, -0.0, 0.0], [2.854, 2.854, 0.0], [-0.000129, 0.000174, 4.229924], [2.853871, 2.854174, 4.229924], [2.853787, 1.5e-05, 2.137195], [8e-06, 2.854075, 2.137234], [2.853955, 0.000332, 6.322653], [-0.000266, 2.854272, 6.322614]]}}, {"material": "BiScO₃", "is_an_ordered_model_of_an_alloy": false, "strains_along_the_cell_vectors_in_the_plane_percent": [0.19, 0.19], "principal_strains_in_the_plane_percent": [0.19, 0.19], "strain_along_the_growth_percent": -0.35, "mean_bonds_A": {"Sc–O": 2.122}, "mean_B_O_B_angles_degrees": {"in the plane": 143.7, "across the plane": 142.5}, "electronic_permittivity_r2scan": 6.05, "share_of_exact_exchange": 0.165, "orbitals_of_the_edges_r2scan": {"valence": {"O 2p": 0.79, "Sc 4s": 0.006, "Sc 3d": 0.02, "Bi 6s": 0.156, "Bi 6p": 0.023}, "conduction": {"O 2s": 0.135, "O 2p": 0.119, "Sc 3s": 0.005, "Sc 4s": 0.014, "Sc 3d": 0.201, "Bi 6p": 0.525}}, "gap_eV": {"r²SCAN": 3.238, "HSE06": 3.87, "dielectric-dependent hybrid": 3.973, "that hybrid with spin–orbit coupling": 3.48}, "structure_before_relaxing_A": {"symbols": ["O", "O", "O", "O", "O", "O", "O", "O", "O", "O", "O", "O", "Sc", "Sc", "Sc", "Sc", "Bi", "Bi", "Bi", "Bi"], "cell": [[5.708, 0.0, 0.0], [0.0, 5.708, 0.0], [0.0, 0.0, 8.04768]], "positions": [[1.2843, 1.5697, -0.201186], [4.1383, 1.2843, 0.201186], [1.5697, 4.4237, -0.201186], [4.4237, 4.1383, 0.201186], [0.285408, 0.0, 2.01192], [2.568592, 2.854, 2.01192], [1.2843, 1.5697, 4.225027], [4.1383, 1.2843, 3.822654], [1.5697, 4.4237, 4.225027], [4.4237, 4.1383, 3.822654], [-0.285408, 0.0, 6.03576], [3.139408, 2.854, 6.03576], [0.0, 0.0, 0.0], [2.854, 2.854, 0.0], [0.0, 0.0, 4.02384], [2.854, 2.854, 4.02384], [2.854, 0.0, 2.01192], [0.0, 2.854, 2.01192], [2.854, 0.0, 6.03576], [0.0, 2.854, 6.03576]]}, "structure_after_relaxing_A": {"symbols": ["O", "O", "O", "O", "O", "O", "O", "O", "O", "O", "O", "O", "Sc", "Sc", "Sc", "Sc", "Bi", "Bi", "Bi", "Bi"], "cell": [[5.708, 0.0, 0.0], [0.0, 5.708, 0.0], [0.0, 0.0, 8.028933]], "positions": [[1.071079, 1.75994, 7.580798], [3.925079, 1.09406, 0.448135], [1.782921, 4.61394, 7.580798], [4.636921, 3.94806, 0.448135], [0.657654, 0.17876, 2.007233], [2.196346, 3.03276, 2.007233], [1.071079, 1.75994, 4.462602], [3.925079, 1.09406, 3.566332], [1.782921, 4.61394, 4.462602], [4.636921, 3.94806, 3.566332], [5.050346, -0.17876, 6.0217], [3.511654, 2.67524, 6.0217], [0.0, 0.0, -0.0], [2.854, 2.854, -0.0], [0.0, 0.0, 4.014467], [2.854, 2.854, 4.014467], [2.896791, -0.200285, 2.007233], [-0.042791, 2.653715, 2.007233], [2.811209, 0.200285, 6.0217], [0.042791, 3.054285, 6.0217]]}}], "superlattice": {"thicknesses_A": {"BaZr₀.₂₅Sn₀.₇₅O₃": 23.3, "BiScO₃": 26.1}, "atoms_held": [1, 3, 6, 8, 11, 14, 17, 20, 23, 26, 29, 31, 34, 36, 39, 42, 45, 48, 51, 53, 56, 59, 63, 66, 70, 73, 76, 79, 82, 85, 89, 92, 95, 98, 102, 105, 108, 111, 115, 118], "structure_before_relaxing_A": {"symbols": ["O", "O", "O", "O", "O", "O", "O", "O", "O", "O", "O", "O", "O", "O", "O", "O", "O", "O", "O", "O", "O", "O", "O", "O", "O", "O", "O", "O", "O", "O", "O", "O", "O", "Zr", "Zr", "Zr", "Sn", "Sn", "Sn", "Sn", "Sn", "Sn", "Sn", "Sn", "Ba", "Ba", "Ba", "Ba", "Ba", "Ba", "Ba", "Ba", "Ba", "Ba", "Ba", "O", "O", "O", "O", "O", "O", "O", "O", "O", "O", "O", "O", "O", "O", "O", "O", "O", "O", "O", "O", "O", "O", "O", "O", "O", "O", "O", "O", "O", "O", "O", "O", "O", "O", "O", "O", "O", "O", "O", "Sc", "Sc", "Sc", "Sc", "Sc", "Sc", "Sc", "Sc", "Sc", "Sc", "Sc", "Sc", "Sc", "Bi", "Bi", "Bi", "Bi", "Bi", "Bi", "Bi", "Bi", "Bi", "Bi", "Bi", "Bi", "Bi"], "cell": [[5.708, 0.0, 0.0], [0.0, 5.708, 0.0], [-0.00071, 0.000954, 49.358614]], "positions": [[1.330687, 1.546593, 0.000421], [1.330429, 1.54694, 8.460269], [1.330171, 1.547287, 16.920117], [4.161175, 1.331062, 8.459236], [4.160917, 1.331409, 16.919084], [1.546567, 4.377285, 0.000612], [1.546309, 4.377632, 8.46046], [1.546051, 4.377979, 16.920308], [4.377055, 4.161754, 8.459427], [4.376797, 4.162101, 16.919275], [5.707211, 0.000261, 2.13442], [5.706953, 0.000608, 10.594268], [5.706695, 0.000955, 19.054116], [2.854623, 2.853793, 2.129941], [2.854365, 2.85414, 10.589789], [2.854107, 2.854487, 19.049637], [1.514255, 1.340699, 4.229494], [1.513997, 1.341046, 12.689342], [1.513739, 1.341393, 21.14919], [4.367304, 1.514517, 4.230641], [4.367046, 1.514864, 12.690489], [4.366788, 1.515211, 21.150337], [1.340438, 4.19383, 4.229207], [1.34018, 4.194177, 12.689055], [1.339922, 4.194524, 21.148903], [4.193486, 4.367648, 4.230355], [4.193228, 4.367995, 12.690203], [4.19297, 4.368342, 21.150051], [0.000531, 5.708086, 6.325428], [0.000273, 0.000433, 14.785276], [2.853118, 2.854554, 6.329908], [2.85286, 2.854901, 14.789756], [2.852602, 2.855248, 23.249604], [0.0, -0.0, -0.0], [5.707742, 0.000347, 8.459848], [5.707484, 0.000694, 16.919696], [2.853742, 2.854347, 8.459848], [2.853484, 2.854694, 16.919696], [5.707871, 0.000174, 4.229924], [5.707613, 0.000521, 12.689772], [5.707355, 0.000868, 21.14962], [2.853871, 2.854174, 4.229924], [2.853613, 2.854521, 12.689772], [2.853355, 2.854868, 21.14962], [2.853787, 5.708015, 2.137195], [2.853529, 0.000362, 10.597043], [2.853271, 0.000709, 19.056891], [8e-06, 2.854075, 2.137234], [5.70775, 2.854422, 10.597082], [5.707492, 2.854769, 19.05693], [2.853955, 0.000332, 6.322653], [2.853697, 0.000679, 14.782501], [5.707734, 2.854272, 6.322614], [5.707476, 2.854619, 14.782462], [5.707218, 2.854966, 23.24231], [1.07037, 1.760894, 24.82368], [1.07037, 1.760894, 32.852613], [1.07037, 1.760894, 40.881546], [3.924369, 1.095014, 25.71995], [3.924369, 1.095014, 33.748883], [3.924369, 1.095014, 41.777816], [3.925079, 1.09406, 0.448135], [1.782212, 4.614894, 24.82368], [1.782212, 4.614894, 32.852613], [1.782212, 4.614894, 40.881546], [4.636212, 3.949014, 25.71995], [4.636212, 3.949014, 33.748883], [4.636212, 3.949014, 41.777816], [4.636921, 3.94806, 0.448135], [0.656944, 0.179714, 27.279048], [0.656945, 0.179714, 35.307981], [0.656945, 0.179714, 43.336914], [2.195636, 3.033714, 27.279048], [2.195636, 3.033714, 35.307981], [2.195636, 3.033714, 43.336914], [1.07037, 1.760894, 29.734417], [1.07037, 1.760894, 37.76335], [1.07037, 1.760894, 45.792283], [3.924369, 1.095014, 28.838147], [3.924369, 1.095014, 36.86708], [3.924369, 1.095014, 44.896013], [1.782212, 4.614894, 29.734417], [1.782212, 4.614894, 37.76335], [1.782212, 4.614894, 45.792283], [4.636212, 3.949014, 28.838147], [4.636211, 3.949014, 36.86708], [4.636212, 3.949014, 44.896013], [5.049636, 5.530194, 23.264582], [5.049637, 5.530194, 31.293515], [5.049636, 5.530194, 39.322448], [5.049637, 5.530194, 47.351381], [3.510944, 2.676194, 31.293515], [3.510944, 2.676194, 39.322448], [3.510944, 2.676194, 47.351381], [5.707291, 0.000954, 25.271815], [5.707291, 0.000954, 33.300748], [5.707291, 0.000954, 41.329681], [2.85329, 2.854954, 25.271815], [2.85329, 2.854954, 33.300748], [2.85329, 2.854954, 41.329681], [2.854, 2.854, -0.0], [5.707291, 0.000954, 29.286282], [5.70729, 0.000954, 37.315215], [5.707291, 0.000954, 45.344148], [2.85329, 2.854954, 29.286282], [2.85329, 2.854954, 37.315215], [2.85329, 2.854954, 45.344148], [2.896081, 5.508669, 27.279048], [2.896081, 5.508669, 35.307981], [2.896081, 5.508669, 43.336914], [5.6645, 2.654669, 27.279048], [5.6645, 2.654669, 35.307981], [5.6645, 2.654669, 43.336914], [2.8105, 0.201239, 23.264582], [2.8105, 0.201239, 31.293515], [2.810499, 0.201239, 39.322448], [2.810499, 0.201239, 47.351381], [0.042082, 3.055239, 31.293515], [0.042082, 3.055239, 39.322448], [0.042082, 3.055239, 47.351381]]}, "structure_after_relaxing_A": {"symbols": ["O", "O", "O", "O", "O", "O", "O", "O", "O", "O", "O", "O", "O", "O", "O", "O", "O", "O", "O", "O", "O", "O", "O", "O", "O", "O", "O", "O", "O", "O", "O", "O", "O", "Zr", "Zr", "Zr", "Sn", "Sn", "Sn", "Sn", "Sn", "Sn", "Sn", "Sn", "Ba", "Ba", "Ba", "Ba", "Ba", "Ba", "Ba", "Ba", "Ba", "Ba", "Ba", "O", "O", "O", "O", "O", "O", "O", "O", "O", "O", "O", "O", "O", "O", "O", "O", "O", "O", "O", "O", "O", "O", "O", "O", "O", "O", "O", "O", "O", "O", "O", "O", "O", "O", "O", "O", "O", "O", "O", "Sc", "Sc", "Sc", "Sc", "Sc", "Sc", "Sc", "Sc", "Sc", "Sc", "Sc", "Sc", "Sc", "Bi", "Bi", "Bi", "Bi", "Bi", "Bi", "Bi", "Bi", "Bi", "Bi", "Bi", "Bi", "Bi"], "cell": [[5.708, 0.0, 0.0], [0.0, 5.708, 0.0], [-0.00071, 0.000954, 49.358614]], "positions": [[1.120704, 1.744556, -0.380563], [1.330429, 1.54694, 8.460269], [1.329003, 1.539153, 16.889309], [4.161175, 1.331062, 8.459236], [4.163269, 1.336759, 16.932594], [1.722233, 4.614337, -0.325054], [1.546309, 4.377632, 8.46046], [1.535313, 4.369274, 16.886534], [4.377055, 4.161754, 8.459427], [4.362407, 4.166353, 16.926817], [5.81887, 0.024091, 2.125654], [5.706953, 0.000608, 10.594268], [5.754826, -0.016158, 19.037058], [2.739283, 2.867977, 2.142114], [2.854365, 2.85414, 10.589789], [2.781461, 2.849407, 19.030178], [1.501454, 1.341167, 4.297443], [1.513997, 1.341046, 12.689342], [1.476212, 1.348684, 21.215302], [4.344338, 1.482744, 4.199883], [4.367046, 1.514864, 12.690489], [4.3407, 1.484222, 21.016281], [1.344247, 4.200946, 4.294224], [1.34018, 4.194177, 12.689055], [1.338571, 4.191745, 21.195846], [4.220277, 4.339808, 4.194673], [4.193228, 4.367995, 12.690203], [4.206333, 4.327963, 21.058687], [-0.026951, 5.706312, 6.333865], [0.000273, 0.000433, 14.785276], [2.879945, 2.85449, 6.328977], [2.85286, 2.854901, 14.789756], [3.009891, 2.610432, 23.198602], [-0.052073, 0.028607, 0.0146], [5.707742, 0.000347, 8.459848], [5.708589, -0.00322, 16.913883], [2.853742, 2.854347, 8.459848], [2.844359, 2.851617, 16.910507], [5.714125, -0.004418, 4.247973], [5.707613, 0.000521, 12.689772], [5.697029, -0.009963, 21.122317], [2.842321, 2.848039, 4.229242], [2.853613, 2.854521, 12.689772], [2.849608, 2.850483, 21.112333], [2.856559, 5.685201, 2.194226], [2.853529, 0.000362, 10.597043], [2.848793, -0.003991, 19.063145], [-0.007679, 2.837352, 2.195236], [5.70775, 2.854422, 10.597082], [5.693604, 2.849462, 19.031204], [2.854838, -0.005712, 6.335653], [2.853697, 0.000679, 14.782501], [5.705295, 2.848792, 6.335724], [5.707476, 2.854619, 14.782462], [5.744763, 2.905965, 23.16379], [1.107404, 1.779567, 25.215372], [1.07037, 1.760894, 32.852613], [1.076975, 1.757401, 40.867107], [3.936805, 1.055872, 25.345034], [3.924369, 1.095014, 33.748883], [3.933562, 1.104315, 41.782535], [3.942643, 1.114985, 0.150695], [1.885471, 4.685712, 24.923732], [1.782212, 4.614894, 32.852613], [1.775734, 4.609013, 40.861884], [4.668316, 3.933058, 25.686851], [4.636212, 3.949014, 33.748883], [4.639616, 3.95348, 41.776449], [4.62671, 3.971047, 0.150298], [0.630524, 0.067575, 27.331236], [0.656945, 0.179714, 35.307981], [0.671474, 0.190267, 43.318804], [2.242928, 3.153977, 27.32179], [2.195636, 3.033714, 35.307981], [2.185641, 3.027927, 43.318141], [1.099982, 1.765327, 29.757768], [1.07037, 1.760894, 37.76335], [1.099865, 1.751394, 45.808983], [3.928593, 1.107497, 28.870281], [3.924369, 1.095014, 36.86708], [3.922144, 1.096588, 44.907786], [1.835545, 4.655441, 29.683668], [1.782212, 4.614894, 37.76335], [1.773688, 4.618571, 45.773136], [4.606499, 3.983843, 28.825014], [4.636211, 3.949014, 36.86708], [4.647054, 3.951355, 44.904204], [5.35797, 5.716569, 23.211669], [5.057184, 5.534486, 31.303698], [5.049636, 5.530194, 39.322448], [5.111435, 5.565594, 47.309718], [3.533357, 2.689138, 31.312738], [3.510944, 2.676194, 39.322448], [3.473326, 2.648563, 47.305036], [5.836211, -0.013737, 25.303483], [5.707291, 0.000954, 33.300748], [5.714521, 0.004588, 41.321797], [2.821937, 2.881264, 25.286116], [2.85329, 2.854954, 33.300748], [2.849314, 2.860793, 41.324746], [2.902002, 2.904985, 0.025732], [5.67746, 0.021194, 29.304005], [5.70729, 0.000954, 37.315215], [5.756202, 0.005756, 45.314577], [2.906578, 2.848644, 29.329437], [2.85329, 2.854954, 37.315215], [2.822344, 2.885466, 45.320214], [2.838767, 5.417755, 27.338562], [2.896081, 5.508669, 35.307981], [2.914838, 5.52981, 43.351202], [5.735532, 2.689276, 27.216499], [5.6645, 2.654669, 35.307981], [5.651605, 2.663139, 43.331753], [3.100976, 0.297765, 23.413311], [2.814173, 0.207179, 31.287195], [2.810499, 0.201239, 39.322448], [2.85994, 0.312104, 47.369245], [0.064675, 3.053096, 31.306129], [0.042082, 3.055239, 39.322448], [-0.000753, 3.082092, 47.358282]]}}, "run_times": ["r²SCAN relaxation of a strained layer in the DFT code, 4 runs (20 atoms): 33 to 65 s each on 16 vCPUs (AMD EPYC, Intel Xeon).", "r²SCAN bands and permittivity of a strained layer in the DFT code, 2 runs (20 atoms): 64 to 216 s each on 16 vCPUs (AMD EPYC, Intel Xeon).", "r²SCAN, HSE06, dielectric-dependent hybrid and spin–orbit levels of a strained layer in the DFT code, 2 runs (20 atoms): 139 to 222 s each on 16 vCPUs (AMD EPYC, Intel Xeon).", "r²SCAN relaxation of the superlattice (120 atoms): 239 s on 16 vCPUs (AMD EPYC)."]}